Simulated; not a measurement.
{"formula": "TiS2", "space_group": "P-3m1", "property": "point defect", "of": {"defect": "O on S's site"}, "method": {"name": "r²SCAN+rVV10 supercell at one k-point, searched from several starting structures in PBEsol, corrected for its size, and set against HSE06's band edges", "program": "VASP 6.6.1, with our DFT code for the band edges and the permittivity, and pydefect 0.10.1 for the correction", "known_error": "This sort of defect wasn't checked systematically, but donors' levels deeper than 0.1 eV were 0.4 eV from measured ones on average, and anion vacancies' 0.6 eV; formation energies were 0.5 eV off for Schottky and Frenkel pairs, nearly all in halides, and a like calculation of neutral oxygen vacancies was 0.8 eV off."}, "notes": ["Charges from +2 to −2 were calculated, in a supercell of 54 atoms whose images lie 10.2 Å apart. There, at one mean-value k-point, away from Γ, VASP relaxed 14 defect structures with PBEsol, and then, with r²SCAN+rVV10, the best at each charge that the defect held. A relaxation stops, often at its first step in the second functional, once it is predicted to gain under 4 meV more in the first or 8 meV in the second, and that gain is counted. One that runs out of steps may have up to 50 meV left. The size correction (after Kumagai and Oba) uses a static permittivity of 9 to 163 by axis.", "O₂ is taken as no richer than at 1000 K and 1 bar, and all else is at 0 K.", "An electron that might trap itself beside it wasn't sought. Only the nearest neighbours are listed, so longer bonds may be left out."], "caution": "Some of these results are doubtful; see the notes after them.", "values": {"host_band_gap_eV": 0.62, "stable_charges": [0], "transition_levels": [], "formation_energy_with_fermi_level_at_valence_band_top_eV": {"0": 0.46}, "formation_energy_with_fermi_level_in_mid_gap_eV": 0.46, "growth_for_these_energies": {"favours_the_defect": "most", "chemical_potentials_from_elements_at_0_K_eV": {"O": -2.9, "S": -0.1}, "in_equilibrium_with": ["solid TiO₂ from the Materials Project"]}}, "structure": {"cell": {"a": 3.411, "c": 5.74}, "sites": [["Ti", "1a", 0, 0, 0], ["S", "2d", "1/3", "2/3", 0.2448]], "relaxed_in": "r²SCAN+rVV10", "starting_structure": "a measured one from the Crystallography Open Database"}, "ground_state": {"method": "r²SCAN+rVV10", "program": "our DFT code", "energy_above_hull_meV_per_atom": 0, "magnetic_order": "none"}, "notes_on_the_results": {"notes": ["Aligned by the mean electrostatic potential, HSE06's valence-band top lies 0.19 eV below r²SCAN+rVV10's, and its conduction-band bottom 0.31 eV above r²SCAN+rVV10's, whose gap is 0.12 eV with the supercell's settings. Unless it is said below, a deep level stays put while those edges move, so its depth changes by that edge's shift.", "The defect is neutral at every Fermi level, with no level in the gap.", "At a charge of 0, it has 3 Ti at 1.97 Å, where S had 3 Ti at 2.42 Å, and lies 0.7 Å off the site.", "With the Fermi level at the valence-band top, the formation energy is 3.08 eV at a charge of +2. By these runs that charge is never stable, and in a larger cell the defect may not keep it.", "The remaining notes are on the crystal's structure and ground state.", "In r²SCAN+rVV10, a gap as narrow as this crystal's is often half the real one, or less."]}, "run_times": {"this_property": ["Our DFT code, r²SCAN single point, 2 runs (3 atoms): 4 s (196 k-points) and 5 s (847 k-points) on 4 vCPUs (AMD EPYC).", "Our DFT code, r²SCAN single point with band energies, 4 runs (3 atoms): from 4 s (450 k-points, bands at 6 k-points) to 6 s (450 k-points, bands at 232 k-points) on 4 vCPUs (AMD EPYC), summing to 20 s.", "Our DFT code, HSE06 single point with band energies (3 atoms, 288 k-points, bands at 3 k-points): 19 s on 16 vCPUs (AMD EPYC).", "Our DFT code, HSE06 single point (3 atoms, 288 k-points): 8 s on 16 vCPUs (AMD EPYC).", "Our DFT code, r²SCAN DFPT Γ-point phonons, permittivity and Born charges with their ground state (3 atoms, 847 k-points, 1,372-point k-mesh for the density and further k-points of its own for the field's response): 27 s on 16 vCPUs (AMD EPYC).", "pydefect, finite-size charge corrections, 13 runs: 2 to 3 s each on 4 vCPUs (AMD EPYC), summing to 37 s.", "Its runs, timed or not, include those on the perfect crystal, and any on an element, but not those behind its hull of competing phases."]}}